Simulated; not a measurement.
{"formula": "Ca2PdPt", "space_group": "P4/mmm", "property": "relaxed structure and formation energy", "method": {"name": "r²SCAN", "program": "our DFT code", "known_error": "On alloys and other crystals with few anions or none in our tests, it missed measured formation enthalpies by 0.05 eV per atom and volumes by 1.5% on average. Its competing phases and elements may have used any of our builds. Put on one zero, their energies agreed within 0.13 meV per atom in nine of ten, but about one magnetic run in fifty ended in another state."}, "notes": ["A learned potential took the relaxation's first steps, and DFT finished it. No distortion of lower symmetry was looked for, except any that an order of spins or orbitals brings, so the crystal may be unstable against one.", "The values with spin–orbit coupling rest on a further run, with no atom moved. All the others leave it out. In our tests on six compounds, our DFT code and VASP differed by 0.01 eV per atom on average in the coupling's effect on the formation energy.", "The hull is built from a list of measured and predicted phases of these elements, in the same method. Most of those were relaxed by a learned potential and then loosely by DFT, which in a few left the potential's cell as it was.", "In our tests the cohesive energies of 22 transition metals missed by 0.4 eV per atom on average, and a compound carries its elements' errors in proportion.", "The states at the Fermi level are averaged over about 0.1 eV.", "The formation energy is relative to fcc Ca, fcc Pd (ferromagnetic in r²SCAN, unlike the real metal; the moments lower that metal by about 10 meV per Pd atom) and fcc Pt."], "values": {"formation_energy_eV_per_atom": -0.808, "energy_above_hull_meV_per_atom": 30, "cohesive_energy_eV_per_atom": 4.29, "band_gap_eV": 0.0, "states_at_fermi_level_per_eV_per_atom": 0.23, "unenhanced_sommerfeld_coefficient_mJ_per_K2_per_mol_of_atoms": 0.55, "density_g_per_cm3": 7.52, "volume_Å3_per_atom": 21.07, "magnetic_order": "none", "formation_energy_with_spin_orbit_eV_per_atom": -0.771, "band_gap_with_spin_orbit_eV": 0.0, "states_at_fermi_level_with_spin_orbit_per_eV_per_atom": 0.25, "dimensions_of_bonding": 3, "is_polar": false, "nearest_neighbours_Å": {"Ca–Pd": 3.01, "Ca–Pt": 3.01}, "neighbours": {"Ca": "4 Pd at 3.01 Å, 4 Pt at 3.01 Å and 6 Ca (4 at 3.47 and 2 at 3.50 Å)", "Pd": "8 Ca at 3.01 Å, 4 Pt at 3.47 Å and 2 Pd at 3.50 Å", "Pt": "8 Ca at 3.01 Å, 4 Pd at 3.47 Å and 2 Pt at 3.50 Å"}, "lowest_mixture_of_other_formulas": [{"formula": "Ca3Pt2", "space_group": "R-3", "share_of_atoms": 0.625, "formation_energy_eV_per_atom": -0.911, "structure_is_from": "the Materials Project"}, {"formula": "CaPd2", "space_group": "Fd-3m", "share_of_atoms": 0.375, "formation_energy_eV_per_atom": -0.716, "structure_is_from": "the Materials Project"}], "energy_above_that_mixture_meV_per_atom": 30}, "structure": {"cell": {"a": 4.908, "c": 3.499}, "sites": [["Ca", "2e", 0, 0.5, 0.5], ["Pd", "1a", 0, 0, 0], ["Pt", "1c", 0.5, 0.5, 0]], "relaxed_in": "r²SCAN", "before_relaxation": {"source": "a calculated one from the Alexandria database", "space_group": "P4/mmm", "cell": {"a": 4.933, "c": 3.546}, "sites": [["Ca", "2e", 0, 0.5, 0.5], ["Pd", "1a", 0, 0, 0], ["Pt", "1c", 0.5, 0.5, 0]]}}, "notes_on_the_results": {"notes": ["Another structure of this formula, one from the Materials Project in space group Fm-3m, lies 12 meV per atom below the crystal. That structure has a formation energy of −0.819 eV per atom and 21.0 Å³ per atom, and is listed with 4 atoms in its primitive cell. On its own mesh of k-points, that structure's gap is zero in r²SCAN.", "No lower state came from starting with parallel spins.", "Its electrons could fill whole bands, but these overlap the next by at least 1.50 eV."]}, "run_times": {"relaxation_and_ground_state": ["The learned potential PET-MAD, first guess at the structure, which DFT may not use (4 atoms): 16 s on 4 vCPUs (AMD EPYC).", "Our DFT code, r²SCAN single point, 4 runs (4 atoms): from 4 s (350 k-points, light settings) to 6 s (350 k-points, spin-polarised, light settings) on 4 vCPUs, summing to 20 s.", "Our DFT code, r²SCAN relaxation (4 atoms, 432 k-points, 4 steps): 11 s on 4 vCPUs (Intel Xeon).", "Our DFT code, r²SCAN relaxation (4 atoms, 2,560 k-points, 4 steps): 15 s on 16 vCPUs (AMD EPYC).", "Our DFT code, r²SCAN single point with band energies (4 atoms, 504 k-points, bands at 249 k-points): 8 s on 4 vCPUs (AMD EPYC).", "Our DFT code, r²SCAN single point with density of states (4 atoms, 1,728 k-points): 16 s on 4 vCPUs (Intel Xeon).", "Our DFT code, r²SCAN+SOC single point with density of states (4 atoms, 1,728 k-points): 17 s on 16 vCPUs (Intel Xeon).", "Together these used 13 vCPU-minutes."]}}